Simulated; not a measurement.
{"material": "amorphous SiO₂/largely crystalline HfO₂ with an oxide layer of 75% Ba and 25% B", "family": "dipole layers between amorphous silica and largely crystalline hafnia", "design": {"dopant": "B", "codopant": "Ba", "share": 75}, "added_cations_1e14_per_cm2": {"B": 1.81, "Ba": 5.44}, "method": "Learned potentials made this structure. NEP89 quenched the two films, and PET-MAD relaxed them, and then, with every mass set to 25 u, melted the middle of the stack at 5000 K, held it at 3200 K for 4.5 ps, cooled it to 1400 K in 9 ps and then to 100 K, and relaxed it. r²SCAN at 500 eV (PAW, Γ point, dipole correction) then relaxed it for up to 12 steps, towards 0.12 eV/Å. Atoms tagged 0 stayed where the potentials put them, and those tagged 2 moved as one body. The undoped stacks' and crystalline oxides' values were calculated beforehand in the DFT code, with the same PAW files. A threshold shift is the vacuum step of a blank, which is the same stack with a layer of HfO₂, less this stack's.", "check_against_measurements": "This method missed its check: for six elements, differences between mean shifts were 0.32 V off, where 0.25 was allowed and predicting no change gives 0.44. That supports a large change's direction, and not its size. The other quantities are unchecked. No measured shift was compared for B. No measured shift was compared for Ba.", "limits": "There is no silicon channel, gate metal or fixed charge, and the layer was put at the interface by hand. The potentials have no explicit long-range electrostatics. PET-MAD's energies favour large dipoles more than r²SCAN's do, so it probably exaggerates differences between layers. The slab's free faces can set its gap. The melt's height is fixed by an assumed volume for each oxide, which the added thickness mostly repeats.", "note": "This is one small glass. Its step scatters from glass to glass by 0.6 to 1.2 V, depending on the layer, so only the mean of many is a prediction. A state's shares are as the DFT code divides it among the atoms, and another division would give other shares.", "zero_of_the_shifts": "The blank only adds HfO₂ to HfO₂, which should shift nothing, yet its vacuum step lies 0.26 ± 0.05 V from that of the stack with no layer, for an unknown cause. So the zero of these shifts is unsure by about that much, and those from the blank were mostly more negative than the measured ones.", "threshold_shift_of_all_cells_V": {"mean": -1.201, "standard_error": 0.093, "cells": 127, "mean_from_the_stack_with_no_layer": -0.94}, "r2SCAN": {"vacuum_step_hafnia_less_silica_eV": -0.879, "slab_gap_eV": 4.262, "highest_filled_state_shares": {"O": 0.93, "Si": 0.0, "Hf": 0.03, "Ba": 0.03, "B": 0.01}, "lowest_empty_state_shares": {"O": 0.39, "Si": 0.0, "Hf": 0.6, "Ba": 0.01, "B": 0.0}, "threshold_shift_V": -0.765, "largest_force_left_eV_per_angstrom": 0.066, "dopants": {"B": {"effective_coordination_number": 2.95, "oxygen_bond_angstrom": 1.379, "share_of_its_oxygens_on_Si": 0.33, "share_of_its_oxygens_on_Hf": 0.33}, "Ba": {"effective_coordination_number": 4.74, "oxygen_bond_angstrom": 2.672, "share_of_its_oxygens_on_Si": 0.5, "share_of_its_oxygens_on_Hf": 0.5}}, "Si_O_Si_bridges": 43, "oxygens_on_one_Si": 10, "O_O_bonds": 0}, "structure_from_the_learned_potentials": {"cell_angstrom": [10.5, 10.5, 30.0], "elements": "O O O O O O Si Si Si O O O Si O Si Si Si Si O O O O O Si O O O Si O O Si O O O Si O O O Si O O Si O O O O O Si Si O Si O O O O O Si O O Si O Si O Si Si Si O O Si O O O O Hf Hf O Hf Hf O O Hf O O O Hf O O O O O O O Hf O Hf O O O O O Hf Hf O O O Hf Hf Hf O Hf O Hf O O O Hf O Hf O O O O O Hf O O O O O Hf O O Hf O Hf O O O Hf O O Hf Hf O Ba O B Ba O Ba Ba O B O Ba O O O Ba O O", "tags": "11001100000011010001100001110101101101101100000100001011100001010101011112222112122221212122212121222122211211112112121221211112221211111111221211111111111111111", "positions_angstrom": [[9.283, 6.216, 13.086], [3.359, 5.708, 11.132], [2.245, 6.961, 6.28], [9.739, 0.756, 5.494], [8.313, 9.844, 12.854], [7.03, 10.025, 10.581], [4.377, 3.445, 7.062], [8.325, 4.834, 6.842], [2.793, 5.748, 7.209], [3.972, 4.904, 6.429], [1.731, 2.239, 9.132], [9.006, 8.667, 5.821], [1.797, 1.53, 13.234], [3.872, 9.384, 12.666], [6.05, 4.673, 9.07], [7.353, 0.291, 12.029], [5.438, 9.182, 6.898], [8.047, 7.608, 6.619], [8.058, 1.578, 7.264], [1.884, 7.812, 11.737], [4.146, 8.08, 10.495], [2.16, 9.079, 8.031], [0.265, 2.458, 7.07], [9.608, 6.411, 8.853], [4.755, 3.789, 8.622], [6.983, 3.846, 10.089], [2.615, 6.04, 13.682], [0.42, 8.28, 17.212], [3.973, 8.956, 6.223], [5.99, 0.375, 13.043], [6.451, 1.424, 7.142], [0.45, 10.104, 9.861], [0.882, 5.305, 11.789], [10.213, 9.863, 7.701], [9.763, 5.43, 11.79], [9.069, 3.968, 11.709], [1.187, 9.284, 5.623], [5.607, 6.062, 9.78], [4.523, 0.368, 12.372], [9.506, 5.06, 7.955], [9.317, 6.221, 10.416], [2.168, 6.223, 12.17], [5.422, 9.258, 8.541], [1.712, 4.614, 7.68], [3.032, 2.526, 6.948], [6.487, 8.022, 6.492], [5.645, 2.652, 6.43], [4.073, 6.563, 9.944], [9.346, 2.083, 6.404], [3.34, 6.514, 8.521], [2.411, 8.58, 6.495], [6.914, 4.845, 7.689], [9.64, 7.287, 17.082], [8.411, 7.38, 8.228], [2.642, 10.26, 10.594], [1.162, 0.213, 14.045], [1.461, 0.872, 10.23], [0.404, 7.352, 8.624], [8.251, 6.157, 5.905], [1.647, 2.975, 7.703], [6.047, 0.08, 6.338], [3.028, 8.892, 11.352], [5.942, 1.275, 8.675], [7.498, 3.477, 11.609], [10.173, 9.781, 6.08], [5.783, 10.475, 9.619], [8.738, 3.546, 5.92], [4.826, 0.609, 10.787], [0.667, 8.96, 8.645], [1.174, 1.534, 11.698], [1.712, 7.317, 17.31], [6.526, 4.232, 12.63], [4.013, 6.695, 18.563], [2.117, 4.502, 22.974], [9.114, 4.495, 22.98], [0.365, 0.36, 22.682], [0.37, 7.085, 24.075], [7.339, 8.277, 20.248], [3.611, 1.347, 19.375], [7.368, 5.61, 22.695], [9.292, 0.501, 19.354], [7.368, 0.361, 22.689], [5.619, 5.941, 24.506], [0.349, 3.082, 22.491], [3.866, 1.832, 24.075], [9.21, 7.142, 19.968], [2.115, 0.692, 24.492], [9.044, 4.356, 20.841], [5.614, 3.13, 24.46], [9.202, 9.551, 20.844], [2.125, 8.385, 24.438], [3.884, 8.334, 22.487], [0.361, 1.833, 24.074], [7.442, 9.843, 18.932], [3.875, 7.087, 24.075], [5.592, 9.545, 20.811], [9.121, 8.382, 24.452], [8.25, 2.062, 15.775], [2.121, 5.945, 24.498], [2.108, 3.132, 24.441], [5.62, 9.747, 22.971], [0.472, 8.223, 20.413], [9.117, 0.687, 24.5], [3.869, 0.361, 22.68], [5.625, 8.383, 24.45], [7.489, 3.003, 20.396], [5.464, 0.353, 19.044], [5.62, 4.496, 22.983], [5.839, 1.817, 20.437], [4.017, 2.934, 20.411], [7.056, 6.935, 18.624], [5.586, 5.607, 19.266], [5.611, 0.687, 24.498], [5.656, 1.438, 17.314], [6.407, 6.49, 15.2], [7.364, 1.833, 24.082], [4.27, 9.298, 18.591], [9.116, 9.746, 22.973], [8.003, 1.915, 18.658], [9.123, 5.94, 24.504], [3.874, 3.082, 22.494], [8.109, 5.146, 16.448], [3.872, 5.609, 22.69], [7.08, 2.836, 17.03], [2.133, 9.397, 20.851], [5.674, 4.304, 20.873], [5.555, 7.049, 20.641], [9.107, 3.13, 24.458], [7.362, 3.08, 22.497], [2.118, 9.751, 22.967], [9.151, 1.79, 20.851], [0.366, 5.608, 22.689], [3.812, 8.212, 20.221], [2.092, 3.897, 20.7], [0.193, 3.271, 20.274], [7.239, 4.332, 18.766], [0.168, 9.255, 18.544], [0.382, 1.759, 18.947], [2.257, 5.498, 18.449], [2.22, 4.546, 16.773], [0.364, 8.332, 22.489], [7.372, 7.087, 24.082], [8.836, 5.886, 18.346], [7.374, 8.331, 22.492], [7.014, 7.074, 12.708], [0.457, 9.278, 15.854], [1.512, 10.028, 15.217], [2.536, 1.91, 17.179], [3.481, 1.441, 13.003], [0.298, 4.926, 15.046], [8.424, 10.21, 15.269], [1.961, 6.935, 20.108], [6.831, 5.394, 15.884], [0.156, 4.828, 18.756], [4.1, 7.99, 16.277], [5.931, 4.328, 16.117], [2.699, 10.121, 15.796], [7.664, 1.852, 11.735], [4.321, 4.059, 14.01], [3.988, 4.214, 18.87], [1.642, 2.833, 14.124]]}, "structure_after_r2SCAN": {"cell_angstrom": [10.5, 10.5, 30.0], "elements": "O O O O O O Si Si Si O O O Si O Si Si Si Si O O O O O Si O O O Si O O Si O O O Si O O O Si O O Si O O O O O Si Si O Si O O O O O Si O O Si O Si O Si Si Si O O Si O O O O Hf Hf O Hf Hf O O Hf O O O Hf O O O O O O O Hf O Hf O O O O O Hf Hf O O O Hf Hf Hf O Hf O Hf O O O Hf O Hf O O O O O Hf O O O O O Hf O O Hf O Hf O O O Hf O O Hf Hf O Ba O B Ba O Ba Ba O B O Ba O O O Ba O O", "tags": "11001100000011010001100001110101101101101100000100001011100001010101011112222112122221212122212121222122211211112112121221211112221211111111221211111111111111111", "positions_angstrom": [[9.472, 6.174, 13.011], [3.439, 5.753, 11.105], [2.245, 6.961, 6.28], [9.739, 0.756, 5.494], [8.394, 9.922, 12.805], [7.071, 10.02, 10.554], [4.377, 3.445, 7.062], [8.325, 4.834, 6.842], [2.793, 5.748, 7.209], [3.972, 4.904, 6.429], [1.731, 2.239, 9.132], [9.006, 8.667, 5.821], [1.898, 1.739, 13.055], [3.795, 9.451, 12.615], [6.05, 4.673, 9.07], [7.377, 0.321, 11.995], [5.438, 9.182, 6.898], [8.047, 7.608, 6.619], [8.058, 1.578, 7.264], [1.865, 7.856, 11.514], [4.198, 8.132, 10.463], [2.16, 9.079, 8.031], [0.265, 2.458, 7.07], [9.608, 6.411, 8.853], [4.755, 3.789, 8.622], [6.987, 3.849, 10.073], [2.551, 6.219, 13.548], [0.745, 8.455, 16.774], [3.973, 8.956, 6.223], [6.011, 0.303, 13.012], [6.451, 1.424, 7.142], [0.454, 10.108, 9.86], [0.963, 5.298, 11.538], [10.213, 9.863, 7.701], [9.85, 5.368, 11.704], [9.141, 3.924, 11.597], [1.187, 9.284, 5.623], [5.648, 6.101, 9.719], [4.544, 0.395, 12.339], [9.506, 5.06, 7.955], [9.281, 6.226, 10.403], [2.161, 6.289, 12.021], [5.422, 9.258, 8.541], [1.712, 4.614, 7.68], [3.032, 2.526, 6.948], [6.487, 8.022, 6.492], [5.645, 2.652, 6.43], [4.126, 6.612, 9.916], [9.346, 2.083, 6.404], [3.34, 6.514, 8.521], [2.411, 8.58, 6.495], [6.914, 4.845, 7.689], [9.994, 7.446, 16.722], [8.411, 7.38, 8.228], [2.677, 10.32, 10.49], [1.212, 0.435, 13.787], [1.469, 0.898, 10.174], [0.404, 7.352, 8.624], [8.251, 6.157, 5.905], [1.647, 2.975, 7.703], [6.047, 0.08, 6.338], [3.032, 8.948, 11.254], [5.942, 1.275, 8.675], [7.542, 3.516, 11.588], [10.173, 9.781, 6.08], [5.81, 10.467, 9.606], [8.738, 3.546, 5.92], [4.868, 0.597, 10.766], [0.667, 8.96, 8.645], [1.224, 1.688, 11.565], [2.067, 7.552, 16.894], [6.638, 4.318, 12.616], [4.398, 7.055, 18.081], [2.548, 4.929, 22.41], [9.545, 4.923, 22.416], [0.796, 0.788, 22.118], [0.801, 7.513, 23.511], [7.755, 8.678, 19.715], [4.07, 1.708, 18.794], [7.799, 6.038, 22.131], [9.711, 0.868, 18.827], [7.799, 0.789, 22.125], [6.05, 6.369, 23.942], [0.78, 3.51, 21.927], [4.297, 2.26, 23.511], [9.639, 7.494, 19.551], [2.546, 1.12, 23.928], [9.466, 4.766, 20.225], [6.045, 3.557, 23.895], [9.607, 9.942, 20.297], [2.556, 8.813, 23.874], [4.315, 8.762, 21.922], [0.792, 2.261, 23.51], [7.896, 10.21, 18.33], [4.306, 7.515, 23.51], [6.042, 9.952, 20.233], [9.552, 8.81, 23.888], [8.802, 2.563, 15.299], [2.552, 6.373, 23.934], [2.539, 3.56, 23.877], [6.051, 10.175, 22.406], [0.921, 8.584, 19.888], [9.548, 1.115, 23.936], [4.3, 0.789, 22.116], [6.056, 8.811, 23.886], [7.904, 3.358, 19.864], [5.893, 0.717, 18.449], [6.051, 4.924, 22.419], [6.275, 2.184, 19.851], [4.47, 3.287, 19.852], [7.498, 7.3, 18.175], [5.994, 6.002, 18.754], [6.042, 1.114, 23.934], [6.198, 1.729, 16.694], [6.718, 6.9, 14.895], [7.795, 2.261, 23.518], [4.713, 9.652, 18.019], [9.547, 10.174, 22.409], [8.464, 2.309, 18.111], [9.554, 6.367, 23.94], [4.305, 3.51, 21.93], [8.4, 5.435, 16.037], [4.303, 6.037, 22.126], [7.538, 3.273, 16.51], [2.558, 9.801, 20.275], [6.102, 4.679, 20.342], [5.956, 7.445, 20.133], [9.538, 3.558, 23.894], [7.793, 3.508, 21.933], [2.549, 10.179, 22.402], [9.579, 2.171, 20.323], [0.797, 6.036, 22.125], [4.227, 8.588, 19.669], [2.522, 4.283, 20.053], [0.615, 3.611, 19.72], [7.627, 4.682, 18.288], [0.545, 9.548, 18.02], [0.818, 2.08, 18.415], [2.701, 5.754, 18.003], [2.71, 4.804, 16.333], [0.795, 8.76, 21.925], [7.803, 7.515, 23.517], [9.23, 6.154, 18.063], [7.805, 8.759, 21.928], [7.372, 7.348, 12.458], [0.652, 9.36, 15.394], [1.657, 10.193, 14.865], [2.826, 2.126, 16.674], [3.57, 1.562, 12.875], [0.395, 5.03, 14.96], [8.673, 10.596, 15.172], [2.388, 7.288, 19.644], [7.122, 5.766, 15.522], [0.587, 5.1, 18.204], [4.361, 8.264, 15.754], [6.194, 4.734, 15.778], [2.849, 10.318, 15.426], [7.624, 1.881, 11.712], [4.359, 4.338, 13.906], [4.48, 4.564, 18.348], [1.807, 3.034, 13.952]]}, "run_times": ["melt and quench of 2 cells with the learned potential PET-MAD, 64 runs (161 atoms): 2,412 to 5,776 s each on 4 vCPUs (AMD EPYC, Intel Xeon).", "r²SCAN relaxation, 127 runs (161 atoms): 145 to 1,361 s each on 16 vCPUs (AMD EPYC, Intel Xeon).", "HSE06 single point, 4 runs (161 atoms): 415 to 1,049 s each on 16 vCPUs (AMD EPYC, Intel Xeon)."]}